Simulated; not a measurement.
{"formula": "Na2Mg2AsP", "space_group": "P4mm", "property": "phonon spectrum", "method": {"name": "harmonic phonons by finite displacements in r²SCAN", "program": "The DFT code for the forces and phonopy 4.13 for the interpolation, with our own scripts for the force constants and sums", "known_error": "In our tests of r²SCAN on insulators without moments, the highest optical frequency at Γ, without any longitudinal shift, was typically 1.3% from the measured one (91 crystals) and the entropy at 298 K 1.2% (62), with nine in ten within about 6 and 4%, but one soft polar mode was 30% too low."}, "notes": ["The force constants are from frozen waves at 7 distinct wavevectors, on a superlattice that is at least 12 Å across.", "The LO–TO splitting is from Born charges and ε∞ found by perturbation theory with r²SCAN.", "The optical frequencies at Γ are without the shift of the longitudinal modes.", "The sums over the modes are given whether or not the crystal survives to each temperature, and leave out anharmonicity and thermal expansion.", "An instability between the calculated wavevectors could be missed, as could a weak one to a uniform strain.", "The Debye temperature is that of a Debye spectrum with the same mean frequency, and can lie far from the usual one, which rests on the sound waves.", "The dispersion's lines are in the reciprocal axes of the conventional cell, and run from Γ up to the wave that doubles the primitive cell. A point with * is interpolated, which is least sure for the lowest branches, and can make a real mode imaginary. At ζ = 0 the longitudinal modes have their shift for that direction.", "The remaining notes are on the crystal's structure and ground state.", "The gap in r²SCAN is typically 20 to 30% too narrow, by our tests."], "values": {"has_imaginary_modes": false, "highest_frequency_cm-1": 365, "optical_frequencies_at_gamma_cm-1": [80, 80, 117, 117, 162, 162, 168, 186, 216, 223, 267, 267, 315, 315, 344], "highest_longitudinal_frequency_at_gamma_cm-1": 357, "frequencies_at_zone_boundary_cm-1": {"Z": [45, 45, 69, 69, 103, 118, 118, 155, 162, 162, 177, 216, 250, 268, 268, 315, 315, 361], "M": [48, 48, 128, 128, 139, 139, 139, 159, 179, 200, 208, 213, 213, 220, 265, 265, 364, 365], "A": [69, 69, 104, 104, 119, 140, 149, 149, 195, 200, 208, 215, 215, 239, 267, 267, 360, 361], "X": [84, 99, 99, 109, 109, 113, 116, 153, 162, 181, 218, 221, 251, 263, 283, 295, 321, 328], "R": [84, 87, 99, 100, 107, 108, 111, 150, 163, 183, 223, 229, 255, 263, 283, 295, 327, 327]}, "dispersion_cm-1": {"(ζ, 0, 0)": {"ζ = 0": [0, 0, 0, 80, 109, 117, 120, 162, 162, 168, 186, 216, 223, 267, 311, 315, 333, 344], "ζ = 1/8*": [24, 29, 51, 83, 108, 116, 120, 162, 167, 172, 186, 217, 223, 268, 306, 314, 330, 342], "ζ = 1/4*": [53, 55, 88, 91, 109, 112, 120, 161, 166, 184, 194, 221, 225, 272, 292, 308, 326, 336], "ζ = 3/8*": [73, 87, 99, 102, 106, 113, 123, 156, 162, 182, 211, 223, 237, 275, 278, 301, 325, 328], "ζ = 1/2": [84, 99, 99, 109, 109, 113, 116, 153, 162, 181, 218, 221, 251, 263, 283, 295, 321, 328]}, "(ζ, ζ, 0)": {"ζ = 0": [0, 0, 0, 80, 109, 117, 120, 162, 162, 168, 186, 216, 223, 267, 311, 315, 333, 344], "ζ = 1/8*": [34, 50, 63, 78, 108, 120, 122, 167, 170, 174, 187, 217, 223, 264, 303, 308, 330, 344], "ζ = 1/4*": [62, 72, 92, 96, 107, 127, 137, 165, 182, 183, 204, 217, 220, 255, 277, 283, 339, 350], "ζ = 3/8*": [52, 62, 112, 119, 128, 135, 145, 161, 180, 194, 213, 215, 220, 228, 266, 266, 356, 360], "ζ = 1/2": [48, 48, 128, 128, 139, 139, 139, 159, 179, 200, 208, 213, 213, 220, 265, 265, 364, 365]}, "(0, 0, ζ)": {"ζ = 0": [0, 0, 0, 80, 80, 117, 117, 162, 162, 175, 206, 216, 242, 267, 267, 315, 315, 357], "ζ = 1/8*": [15, 15, 32, 79, 79, 117, 117, 162, 162, 175, 200, 216, 244, 267, 267, 315, 315, 358], "ζ = 1/4*": [28, 28, 63, 76, 76, 118, 118, 162, 162, 175, 185, 216, 247, 267, 267, 315, 315, 359], "ζ = 3/8*": [40, 40, 72, 72, 89, 118, 118, 162, 162, 165, 177, 216, 250, 268, 268, 315, 315, 361], "ζ = 1/2": [45, 45, 69, 69, 103, 118, 118, 155, 162, 162, 177, 216, 250, 268, 268, 315, 315, 361]}}, "density_of_states": {"bin_width_cm-1": 20, "percent_of_modes": [0, 0, 2, 8, 8, 13, 7, 5, 8, 7, 7, 9, 2, 8, 4, 3, 4, 6, 1]}, "mean_frequency_cm-1": 187, "mean_frequency_by_element_cm-1": {"Na": 125, "Mg": 254, "As": 140, "P": 224}, "debye_temperature_of_the_mean_frequency_K": 359, "widest_gap_cm-1": 0, "zero_point_energy_meV_per_atom": 34.8, "vibrational_free_energy_meV_per_atom": {"50 K": 34, "100 K": 31, "200 K": 14, "298 K": -14, "600 K": -142, "1000 K": -370}, "vibrational_entropy_J_per_K_mol_atoms": {"50 K": 3.0, "100 K": 10.2, "200 K": 22.7, "298 K": 31.6, "600 K": 48.3, "1000 K": 60.9}, "isochoric_heat_capacity_J_per_K_mol_atoms": {"50 K": 6.4, "100 K": 14.5, "200 K": 21.1, "298 K": 23.0, "600 K": 24.4, "1000 K": 24.8}, "isochoric_specific_heat_at_298_K_J_per_g_K": 0.69, "mean_on_site_force_constant_N_per_m": {"Na": 25, "Mg": 101, "As": 102, "P": 100}, "rms_displacement_along_one_axis_at_298_K_Å": {"Na": 0.179, "Mg": 0.102, "As": 0.097, "P": 0.098}, "rms_displacement_along_one_axis_at_0_K_Å": {"Na": 0.083, "Mg": 0.057, "As": 0.044, "P": 0.054}, "rms_displacement_by_axis_at_298_K_Å": {"Na": {"c": 0.129, "perpendicular to c": 0.199}, "Mg": {"c": 0.117, "perpendicular to c": 0.094}, "As": {"c": 0.098, "perpendicular to c": 0.096}, "P": {"c": 0.099, "perpendicular to c": 0.098}}}, "structure": {"cell": {"a": 4.349, "c": 7.002}, "sites": [["Na", "1a", 0, 0, 0], ["Na", "1b", 0.5, 0.5, 0.2619], ["Mg", "2c", 0.5, 0, 0.6379], ["As", "1a", 0, 0, 0.418], ["P", "1b", 0.5, 0.5, 0.8436]], "relaxed_in": "r²SCAN", "starting_structure": "a calculated one from the Open Quantum Materials Database"}, "ground_state": {"method": "r²SCAN", "program": "dft", "energy_above_hull_meV_per_atom": 5, "magnetic_order": "none"}, "notes_on_the_results": {"notes": ["The zone's boundary is listed only where a wave doubles the cell. The softest mode there has 49% of its kinetic energy on As, 30% on Mg and 18% on P, and moves the atoms mostly perpendicular to c.", "The spectrum has no gap wider than 6 cm⁻¹."]}, "run_times": {"this_property": ["r²SCAN single point, 11 runs (6 atoms, 256 k-points): 18 to 33 s each on 4 vCPUs (Intel Xeon), summing to 5.2 min.", "r²SCAN single point, 34 runs: from 6 s (12 atoms, 128 k-points) to 35 s (24 atoms, 64 k-points) on 16 vCPUs, summing to 10 min.", "r²SCAN DFPT permittivity and Born charges with their ground state (6 atoms, 108 k-points, 256-point k-mesh for the density and further k-points of its own for the field's response): 98 s on 4 vCPUs (Intel Xeon).", "phonopy, phonon spectrum and thermal properties from given force constants (6 atoms): 1 s on 4 vCPUs (AMD EPYC).", "phonopy, phonon density of states from given force constants (6 atoms): 1 s on 4 vCPUs (AMD EPYC).", "phonopy, phonon dispersion from given force constants (6 atoms): 1 s on 4 vCPUs (AMD EPYC).", "Together these used 3.2 vCPU-hours."]}}